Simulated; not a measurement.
{"formula": "V7Cr", "space_group": "I4/mmm", "property": "relaxed structure and formation energy", "method": {"name": "r²SCAN", "program": "dft", "known_error": "On magnetic metals in our tests, it missed measured formation enthalpies by 0.08 eV per atom and volumes by 2% on average. Its competing phases and elements may have used any of our builds. Put on one zero, their energies agreed within 0.13 meV per atom in nine of ten, but about one magnetic run in fifty ended in another state."}, "notes": ["A learned potential took the relaxation's first steps, and DFT finished it. No distortion of lower symmetry was looked for, except any that an order of spins or orbitals brings, so the crystal may be unstable against one.", "The hull is built from a list of measured and predicted phases of these elements, in the same method. Most of those were relaxed by a learned potential and then loosely by DFT, which in a few left the potential's cell as it was.", "In our tests the cohesive energies of 22 transition metals missed by 0.4 eV per atom on average, and a compound carries its elements' errors in proportion.", "The states at the Fermi level are averaged over about 0.1 eV.", "A label such as V1 counts that element's sites, in the structure's order.", "The formation energy is relative to bcc V and antiferromagnetic bcc Cr.", "Our list of phases has no other structure of this formula, so none was compared.", "r²SCAN puts the magnetic metals Cr, Fe and Co too low in energy beside many of their compounds, so one that has been made can seem unstable, most of all where that element is among its competing phases. In our tests, the formation energies of CoSb, Co₂P, Zr₂Co, HfCo₂, FeGe, FeSi and Cr₃Si lay about 0.1 to 0.2 eV per atom above measured ones, but those of Pt's alloys with Cr or Fe (CrPt₃, FePt, FePt₃ and Fe₃Pt) lay about as far below."], "caution": "Some of these results are doubtful; see the notes after them.", "values": {"formation_energy_eV_per_atom": 0.017, "energy_above_hull_meV_per_atom": 17, "cohesive_energy_eV_per_atom": 4.51, "band_gap_eV": 0.0, "states_at_fermi_level_per_eV_per_atom": 1.5, "unenhanced_sommerfeld_coefficient_mJ_per_K2_per_mol_of_atoms": 3.52, "density_g_per_cm3": 6.52, "volume_Å3_per_atom": 13.0, "magnetic_order": "antiferromagnetic", "kind_of_order_is_decided_in_this_method": false, "net_moment_μB_per_formula_unit": 0.0, "dimensions_of_bonding": 3, "is_polar": false, "nearest_neighbours_Å": {"V–Cr": 2.54, "V–V": 2.54}, "neighbours": {"V1": "10 V (8 at 2.54 and 2 at 2.96 Å) and 4 Cr at 2.96 Å", "V2": "13 V (4 at 2.58, 4 at 2.60 and 5 at 2.96 Å) and 1 Cr at 2.98 Å", "V3": "12 V at 2.54 to 3.04 Å and 2 Cr at 2.54 Å", "Cr": "14 V (8 at 2.54, 4 at 2.96 and 2 at 2.98 Å)"}, "lowest_mixture_of_other_formulas": [{"formula": "V", "share_of_atoms": 0.875}, {"formula": "Cr", "share_of_atoms": 0.125}], "energy_above_that_mixture_meV_per_atom": 17}, "structure": {"cell": {"a": 4.186, "c": 11.874}, "sites": [["V", "2a", 0, 0, 0], ["V", "4e", 0, 0, 0.2489], ["V", "8g", 0, 0.5, 0.1218], ["Cr", "2b", 0, 0, 0.5]], "relaxed_in": "r²SCAN", "before_relaxation": {"source": "a calculated one from the Alexandria database", "space_group": "I4/mmm", "cell": {"a": 4.19, "c": 12.026}, "sites": [["V", "2a", 0, 0, 0], ["V", "4e", 0, 0, 0.2488], ["V", "8g", 0, 0.5, 0.1225], ["Cr", "2b", 0, 0, 0.5]]}}, "notes_on_the_results": {"notes": ["In a separate calculation of its elastic constants at 0 K, a strain lowered the structure's energy, so it came out mechanically unstable. These values are for it undistorted.", "The relaxed crystal is itself among the listed phases, one from Alexandria.", "The magnetic order is undecided, since the lowest states are too close to rank with confidence. DFT often gives a metal weak moments that the real one lacks, so this one's may not be real."]}, "run_times": {"relaxation_and_ground_state": ["The learned potential PET-OMat, first guess at the structure, which DFT may not use (8 atoms): 15 s on 4 vCPUs (Intel Xeon).", "r²SCAN single point, 15 runs (8 atoms, spin-polarised): from 28 s (100 k-points) to 5.8 min (512 k-points, light settings) on 4 vCPUs (AMD EPYC), summing to 36 min.", "r²SCAN single point, 6 runs (spin-polarised, light settings): from 28 s (16 atoms, 256 k-points) to 2.6 min (8 atoms, 512 k-points) on 16 vCPUs (AMD EPYC), summing to 7.8 min.", "r²SCAN relaxation, 14 runs: from 8 s (8 atoms, 864 k-points, 4 steps) to 27 s (16 atoms, 432 k-points, spin-polarised, 4 steps) on 16 vCPUs (AMD EPYC), summing to 3.9 min.", "r²SCAN single point, 33 runs (8 atoms): from 8 s (512 k-points, light settings) to 90 s (512 k-points, spin-polarised, light settings) on 4 vCPUs (AMD EPYC), summing to 24 min.", "r²SCAN single point, 19 runs (16 atoms, spin-polarised): from 8 s to 26 s (both of those: 256 k-points, light settings) on 16 vCPUs, summing to 6.0 min.", "r²SCAN single point with band energies (8 atoms, 864 k-points, bands at 184 k-points, spin-polarised): 22 s on 16 vCPUs (AMD EPYC).", "Together these used 8.9 vCPU-hours."]}}